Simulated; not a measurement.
{"subject": "3C-SiC with Pb on 1.56% of the Si sites (7.6×10²⁰ cm⁻³)", "series": ["Dopants on 1.56% of the Si sites of 3C-SiC (7.6×10²⁰ cm⁻³)", "Pb on Si in 3C-SiC"], "host": {"name": "3C-SiC", "space_group": "F-43m", "conventional_vectors_ang": {"a": [4.357, 0.0, 0.0], "b": [0.0, 0.0, 4.357], "c": [0.0, -4.357, 0.0]}, "about": "Its lattice was relaxed beforehand in our DFT code, with r²SCAN.", "conduction_edge_at": "X", "valence_edge_at": "Γ"}, "cell": {"about": "One neutral dopant in a periodic cell with the undoped lattice, so the dopants form an ordered array, all of them substitutional, with no pairs, clusters or compensating defects. It doesn't show whether so much can be dissolved, or how much of it would be active in a real sample. In particular, one neutral dopant can't form a negative DX centre by taking another's electron.", "formula": "Si63C64Pb", "nearest_dopants_apart_ang": 12.3, "vectors_ang": [[0.0, 8.713, 8.713], [8.713, 0.0, 8.713], [8.713, 8.713, 0.0]]}, "structure": {"method": "r²SCAN in VASP 6.6.1 (our patched build), on a k-mesh of 3×3×3, through Γ, with our own optimiser. PBEsol first relaxed 6 starts with no symmetry in a cell of 64 atoms: the dopant on its site, with its neighbours moved out or in, with a bond broken in either of two ways, and shaken. r²SCAN then relaxed the lowest few there, each with the symmetry that it nearly had, and the best once more with no symmetry and a bond stretched. The lowest, and up to three others that might be lower at this concentration, were then relaxed in this cell. A form with less symmetry is taken only if it's lower by about 0.03 eV. In r²SCAN, a dopant whose valence differs from the replaced atom's began with a moment, and unless one is given lost it, or was lower without it. A hybrid's own relaxation, which wasn't run, might trap a carrier that this leaves free.", "site": "Si site, beside 4 C", "point_group": "-43m", "keeps_the_site's_symmetry": true, "dopant's_move_ang": 0.0, "bonds_ang": ["C 2.144", "C 2.144", "C 2.144", "C 2.144"], "the_replaced_atom's_bonds_ang": ["C 1.887", "C 1.887", "C 1.887", "C 1.887"], "atoms_near_the_dopant_ang": ["Pb 0.000 0.000 0.000", "C 1.238 -1.238 -1.238", "C 1.238 1.238 1.238", "C -1.238 -1.238 1.238", "C -1.238 1.238 -1.238", "Si 2.216 2.216 0.012", "Si -2.216 -2.216 0.012", "Si 2.216 0.012 2.216", "Si -0.012 -2.216 2.216", "Si -2.216 0.012 -2.216", "Si -0.012 2.216 -2.216", "Si 0.012 2.216 2.216", "Si -2.216 -0.012 2.216", "Si -2.216 2.216 -0.012", "Si 0.012 -2.216 -2.216", "Si 2.216 -0.012 -2.216", "Si 2.216 -2.216 -0.012", "C 3.266 1.088 -1.089", "C -1.088 -3.266 -1.089", "C 3.266 -1.088 1.088", "C 1.088 -3.266 1.088", "C -1.088 -1.088 -3.266", "C 1.088 1.088 -3.266", "C 1.088 -1.088 3.266", "C 1.088 3.266 -1.088", "C -3.266 -1.088 -1.088", "C -1.088 1.088 3.266", "C -1.088 3.266 1.088", "C -3.266 1.088 1.088"]}, "lattice_strain": {"method": "r²SCAN in VASP 6.6.1 (our patched build): the doped cell's stress, less the undoped cell's and corrected for the plane waves' cutoff and the forces left on its atoms, over the host's stiffness. This is the strain that would free the cell, to first order, averaged over the dopant's orientations. It includes the free carriers' own effect. The bands below are at the undoped lattice, and the gap's further change is the undoped host's under this strain, in r²SCAN.", "known_error": "Against measured lattices, for 17 dopants in Si, Ge, diamond, GaAs, GaSb and two oxides, the median error in the strain over the dopants' density was 0.25 Å³, or 9%, with every sign right, which passed our check. In those oxides, Nb's in SrTiO₃ was 1% too large, and Sn's in In₂O₃ 37% too small. It has no layered host.", "mean_linear_strain_percent": 0.319, "linear_strain_over_the_dopants'_density_ang3": 4.22, "gap's_further_change_eV": 0.006}, "bands": {"method": "Each method is a self-consistent run in VASP 6.6.1 (our patched build) on the structure above, with a Gaussian smearing of 0.08 eV and no spin–orbit coupling. Our own script unfolds its orbitals by projecting them on the host's Bloch states. A doped cell's band edge is where most of the weight of the host's edge state has gone, so the dopant's own states may lie in the gap beyond it. Where the dopant splits degenerate states, an edge or valley is the mean of those that fold onto one k-point of the cell. Changes are from the same cell with no dopant, and an edge's own shift is against the mean potential at the cores of the host's atoms beyond the dopant's neighbours. A share on an atom is that of the weight within all the atoms' spheres. Carriers count as free where over half of their orbital (or 35%, if that gives a whole number of them) lies on the host's few states nearest the edge, or nearly all on its nearest dozen, and the edge itself holds some. Two filled orbitals that share one such state evenly count as one. The plane waves reach 430 eV, with the PAW files C_GW, Pb_d_GW and Si_GW. HSE06 takes Pb_d for the dopant.", "known_error": "For 11 isovalent dopants in tetrahedral hosts and In₂O₃, HSE06's change of gap, with the lattice free, always had the measured sign, and a median error of 0.02 eV, or 18% (15 to 34% in the meta-GGAs). It missed our check on the differences between one host's dopants. In our tests on F in ZnO and Al in Si, a cutoff of 620 eV with finer grids moved the meta-GGAs' change of gap, Fermi level and mass by at most 1%. For Al in 54 atoms of Si, a finer k-mesh moved HSE06's by 3%, 1% and under 1%. The array's shape matters. For 147 dopants in two shapes of cell, scaled to one concentration, r²SCAN's change of gap differed by a median of 0.012 eV (28% of it), and for one in ten by over 0.04 eV, or more than its own size.", "HSE06, a screened hybrid": {"k_mesh": "2×2×2, through Γ", "spin": "It was run without spin.", "outcome": "It gives no free carriers.", "undoped_gap_eV": 2.223, "gap_change_eV": -0.015, "conduction_edge": {"shift_eV": 0.029, "weight_kept_percent": 98, "on_the_dopant_percent": 1.5}, "valence_edge": {"shift_eV": 0.044, "weight_kept_percent": 86, "on_the_dopant_percent": 3.6, "split_between": [{"shift_eV": -0.34, "weight_percent": 12}, {"shift_eV": 0.044, "weight_percent": 85}]}, "gap_between_the_cell's_filled_and_empty_bands_at_the_k_points_run_eV": 2.208, "conduction_band_at_the_level_that_one_electron_for_each_dopant_would_reach": {"slope_over_the_undoped_band's": 0.99, "at_each_pair_of_k_points": [0.99, 0.99], "with_only_the_seven_nearest_put_down_to_the_array": 0.99, "with_the_array's_own_slowing": 0.98, "weight_kept_percent": 98, "on_the_dopant_percent": 1.3, "mostly_in_its_shell": "d", "on_the_replaced_atom_when_undoped_percent": 1.1}}, "r²SCAN, a meta-GGA": {"k_mesh": "6×6×6, through Γ", "spin": "It was run without spin.", "outcome": "It gives no free carriers.", "undoped_gap_eV": 1.72, "gap_change_eV": -0.01, "conduction_edge": {"shift_eV": 0.032, "weight_kept_percent": 98, "on_the_dopant_percent": 1.5}, "valence_edge": {"shift_eV": 0.042, "weight_kept_percent": 86, "on_the_dopant_percent": 3.6, "split_between": [{"shift_eV": -0.334, "weight_percent": 11}, {"shift_eV": 0.042, "weight_percent": 86}]}, "gap_between_the_cell's_filled_and_empty_bands_at_the_k_points_run_eV": 1.711, "conduction_band_at_the_level_that_one_electron_for_each_dopant_would_reach": {"slope_over_the_undoped_band's": 0.99, "at_each_pair_of_k_points": [0.99, 0.99], "with_only_the_seven_nearest_put_down_to_the_array": 0.99, "with_the_array's_own_slowing": 0.97, "weight_kept_percent": 98, "on_the_dopant_percent": 1.3, "mostly_in_its_shell": "d", "on_the_replaced_atom_when_undoped_percent": 1.1}}, "TASK, a meta-GGA made for band gaps": {"k_mesh": "6×6×6, through Γ", "spin": "It was run without spin.", "outcome": "It gives no free carriers.", "undoped_gap_eV": 1.99, "gap_change_eV": -0.008, "conduction_edge": {"shift_eV": 0.036, "weight_kept_percent": 98, "on_the_dopant_percent": 1.5}, "valence_edge": {"shift_eV": 0.045, "weight_kept_percent": 87, "on_the_dopant_percent": 3.5, "split_between": [{"shift_eV": -0.357, "weight_percent": 11}, {"shift_eV": 0.045, "weight_percent": 87}]}, "gap_between_the_cell's_filled_and_empty_bands_at_the_k_points_run_eV": 1.981, "conduction_band_at_the_level_that_one_electron_for_each_dopant_would_reach": {"slope_over_the_undoped_band's": 0.99, "at_each_pair_of_k_points": [0.99, 0.99], "with_only_the_seven_nearest_put_down_to_the_array": 0.99, "with_the_array's_own_slowing": 0.97, "weight_kept_percent": 98, "on_the_dopant_percent": 1.4, "mostly_in_its_shell": "d", "on_the_replaced_atom_when_undoped_percent": 1.1}}, "LAK, a meta-GGA made for gaps and bonding": {"k_mesh": "6×6×6, through Γ", "spin": "It was run without spin.", "outcome": "It gives no free carriers.", "undoped_gap_eV": 2.134, "gap_change_eV": -0.033, "conduction_edge": {"shift_eV": 0.027, "weight_kept_percent": 98, "on_the_dopant_percent": 1.4}, "valence_edge": {"shift_eV": 0.059, "weight_kept_percent": 82, "on_the_dopant_percent": 4.5, "split_between": [{"shift_eV": -0.311, "weight_percent": 15}, {"shift_eV": 0.059, "weight_percent": 82}]}, "gap_between_the_cell's_filled_and_empty_bands_at_the_k_points_run_eV": 2.101, "conduction_band_at_the_level_that_one_electron_for_each_dopant_would_reach": {"slope_over_the_undoped_band's": 0.99, "at_each_pair_of_k_points": [0.99, 0.99], "with_only_the_seven_nearest_put_down_to_the_array": 0.99, "with_the_array's_own_slowing": 0.98, "weight_kept_percent": 98, "on_the_dopant_percent": 1.3, "mostly_in_its_shell": "d", "on_the_replaced_atom_when_undoped_percent": 1.2}}, "agreement": "The methods agree on the number of free carriers. At the undoped lattice the gap narrows in HSE06 and LAK, and changes by no more than 0.01 eV in r²SCAN and TASK."}, "run_times": ["PBEsol relaxation of a doped cell in VASP, 6 runs (64 atoms): 104 to 229 s each on 8 vCPUs (AMD EPYC, Intel Xeon).", "r²SCAN relaxation of a doped cell in VASP (64 atoms): 486 s on 8 vCPUs (AMD EPYC).", "r²SCAN relaxation of a doped cell in VASP, 2 runs (64 to 128 atoms): 1,026 to 1,067 s each on 16 vCPUs (AMD EPYC, Intel Xeon).", "r²SCAN stress of the doped cell in VASP (128 atoms): 2,064 s on 32 vCPUs (AMD EPYC).", "r²SCAN stress of the undoped cell in VASP (128 atoms): 2,043 s on 32 vCPUs (AMD EPYC).", "r²SCAN bands of the doped cell in VASP (128 atoms): 1,824 s on 32 vCPUs (AMD EPYC).", "r²SCAN bands of the undoped cell in VASP (128 atoms): 994 s on 32 vCPUs (Intel Xeon).", "TASK bands of the doped cell in VASP (128 atoms): 1,354 s on 32 vCPUs (AMD EPYC).", "TASK bands of the undoped cell in VASP (128 atoms): 1,494 s on 32 vCPUs (AMD EPYC).", "LAK bands of the doped cell in VASP (128 atoms): 1,458 s on 32 vCPUs (AMD EPYC).", "LAK bands of the undoped cell in VASP (128 atoms): 1,757 s on 32 vCPUs (AMD EPYC).", "HSE06 bands of the doped cell in VASP (128 atoms): 8,920 s on 32 vCPUs (Intel Xeon).", "HSE06 bands of the undoped cell in VASP (128 atoms): 10,121 s on 32 vCPUs (AMD EPYC)."]}